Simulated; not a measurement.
{"formula": "NiIr2Zn", "space_group": "C2/m", "property": "magnetic ordering temperature, exchange couplings and magnons", "method": {"name": "r²SCAN linear response, with a classical Monte Carlo", "program": "The DFT code and UppASD 6.0.2"}, "notes": ["The spins are turned slightly, with all the electrons free to relax, and the energy is mapped on E = −Σ J e·e over pairs of unit vectors, so a positive J favours parallel spins.", "The Curie–Weiss temperature is much rougher than an ordering temperature, and can have the wrong sign where couplings compete.", "A coupling's neighbours are the number of such pairs that an atom of its first site has, on average.", "The values leave out spin–orbit coupling.", "The remaining notes are on the crystal's structure and ground state.", "r²SCAN can give a metal moments that are too large, or that the real one lacks, and can choose the wrong order."], "caution": "Some of these results are doubtful; see the notes after them.", "structure": {"cell": {"a": 8.559, "b": 2.704, "c": 4.665, "beta": 100.88}, "sites": [["Ni", "2a", 0, 0, 0], ["Ir", "4i", 0.2521, 0, 0.7553], ["Zn", "2d", 0, 0.5, 0.5]], "relaxed_in": "r²SCAN", "starting_structure": "a calculated one from the Alexandria database"}, "values": {"curie_temperature_K": 247, "mean_field_temperature_K": 315, "curie_weiss_temperature_K": 309, "model_keeps_the_order": true, "magnon_bandwidth_meV": 499, "spin_wave_stiffness_meV_Å2": 823, "exchange_stiffness_pJ_per_m": 7.9, "mean_spins_with_what_they_induce_μB": {"Ni": 0.74, "Ir": 0.26}, "chief_couplings": [{"pair": "Ni–Ir", "distance_Å": 2.59, "neighbours": 4, "J_meV": 9.6}, {"pair": "Ni–Ir", "distance_Å": 2.63, "neighbours": 2, "J_meV": 9.6}, {"pair": "Ni–Ir", "distance_Å": 3.77, "neighbours": 2, "J_meV": -4.2}, {"pair": "Ni–Ir", "distance_Å": 3.77, "neighbours": 4, "J_meV": -2.3}, {"pair": "Ni–Ir", "distance_Å": 4.64, "neighbours": 4, "J_meV": 1.4}, {"pair": "Ni–Ir", "distance_Å": 4.64, "neighbours": 4, "J_meV": 1.0}, {"pair": "Ir–Ir", "distance_Å": 2.66, "neighbours": 2, "J_meV": 1.3}, {"pair": "Ir–Ir", "distance_Å": 2.7, "neighbours": 2, "J_meV": 1.0}, {"pair": "Ir–Ir", "distance_Å": 2.73, "neighbours": 2, "J_meV": 3.2}, {"pair": "Ni–Ni", "distance_Å": 2.7, "neighbours": 2, "J_meV": 7.5}, {"pair": "Ni–Ni", "distance_Å": 4.49, "neighbours": 4, "J_meV": 6.8}, {"pair": "Ni–Ni", "distance_Å": 8.94, "neighbours": 2, "J_meV": 2.7}]}, "ground_state": {"method": "r²SCAN", "program": "dft", "energy_above_hull_meV_per_atom": 37, "magnetic_order": "ferromagnetic"}, "notes_on_the_results": {"notes": ["In this calculation it is a metal.", "All of one atom's couplings add up to: Ni +118, Ir +43.4 meV. The model fades them out between 12 and 24 Å, and each sum is of the faded ones, though the chief couplings are given whole.", "In the model this order is stable against every small turn, so no spiral, canting or other order lies lower.", "Moments this small change their size as they turn, which the model leaves out, so the temperatures may be wrong by a factor of two or more. Couplings that oppose this order cancel 35% of those that favour it. The Monte Carlo's figure is sensitive to errors in that share.", "The magnons are from linear spin-wave theory without anisotropy. Their stiffness is the geometric mean of three principal values that run from 580 to 1500 meV Å². The higher magnons would be broadened by the electrons' spin flips. The model holds these small moments at a fixed size, so its magnons may be far off.", "The response is on a k-mesh of 1,800 points, with a smearing of 0.1 eV.", "A metal's distant couplings converge slowly. In our test on 142 metals of up to 16 atoms, by the force theorem, a k-mesh 1.5 times as fine, with the couplings faded out by 36 Å, changed the mean-field temperature by a median 1%. It changed those stiffnesses and magnon speeds that we would give as values by a median 3%, and one in ten by over 14%, and it reversed the order's stability against small turns in 9 of the metals."]}, "run_times": {"this_property": ["r²SCAN single point (4 atoms, 288 k-points, spin-polarised, light settings): 11 s on 4 vCPUs (AMD EPYC).", "r²SCAN single point with exchange couplings (4 atoms, 1,800 k-points, spin-polarised): 20 min on 8 vCPUs (Intel Xeon).", "UppASD, classical Heisenberg Monte Carlo temperature scan with the model's ground state and spin waves (3 spins and 4,882 couplings per cell, supercells of some thousands of spins): 10 min on 4 vCPUs (AMD EPYC).", "Together these used 3.3 vCPU-hours."]}}